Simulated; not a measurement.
{"formula": "Sc2Pd5Al", "space_group": "Pbam", "property": "orbital make-up of the electronic states", "method": {"name": "r²SCAN, with Löwdin's projections of the states", "program": "our DFT code", "known_error": "In our tests on 61 crystals, our DFT code and VASP agreed within 0.05 eV on a centre and 1 point on a share nine times in ten, but another choice of orbitals often changes a share by 10 to 60% of itself, and typically moves a centre by 0.1 eV, or by 0.3 for an early metal's d and 0.7 for a metal's p."}, "notes": ["Our DFT code projects the states on free atoms' orbitals, made orthogonal by Löwdin's method, and our own script averages over energy, so counts and shares are approximate.", "A shell's centre is the mean energy of the middle 80% of its filled states, over all its element's atoms, and its marks are the means around their 10% and 90% points. Its count includes its share of the bonds, so a formally empty shell has one too.", "Energies are from the Fermi level, and states are counted down to −12 eV, or −17 for Sc 3d and Al 3p. A shell may have gaps between its marks, so its centre is a mean and needn't be a level. Weight in a distant band can pull a mark far out, and the centre too.", "Densities of states are of both spins, and are converged to about 5%, except beside narrow peaks and in dips. Those at the Fermi level are averaged over about 0.1 eV, so beside a steep edge they take in its tail.", "The rest of the states lies in shells that aren't named, such as most elements' outer s, or in no orbital, as between the atoms. Most metals' empty p shells aren't projected on, so their neighbours' counts and shares take in part of that weight.", "The d shell of Sc is wide enough to take in part of the neighbours' states, so its weight in the filled states and at the Fermi level can be too high."], "structure": {"cell": {"a": 5.587, "b": 10.922, "c": 4.135}, "sites": [["Sc", "4g", 0.1786, 0.1416, 0], ["Pd", "2b", 0, 0, 0.5], ["Pd", "4g", 0.1834, 0.3948, 0], ["Pd", "4h", 0.0715, 0.7446, 0.5], ["Al", "2d", 0, 0.5, 0.5]], "relaxed_in": "r²SCAN", "starting_structure": "a calculated one from the Alexandria database"}, "values": {"filled_shells": {"Sc 3d": {"electrons_per_atom": 1.7, "centre_eV": -3.5, "lower_mark_eV": -5.5, "upper_mark_eV": -0.9}, "Pd 4d": {"electrons_per_atom": 9.3, "centre_eV": -3.92, "lower_mark_eV": -5.4, "upper_mark_eV": -2.4}, "Al 3p": {"electrons_per_atom": 2.4, "centre_eV": -3.69, "lower_mark_eV": -6.0, "upper_mark_eV": -0.8}}, "states_at_the_fermi_level_per_eV_per_atom": 0.69, "mean_states_per_eV_per_atom_in_ranges_from_the_fermi_level": {"−1.5 to 0 eV": 0.22, "−0.3 to 0 eV": 0.42, "0 to 0.3 eV": 0.7, "0 to 1.5 eV": 0.85}, "shares_at_the_fermi_level_percent": {"Pd 4d": 30, "Sc 3d": 21, "Al 3p": 12, "the rest": 37}, "states_at_the_fermi_level_per_eV_per_atom_of_its_element": {"Sc 3d": 0.6, "Pd 4d": 0.33, "Al 3p": 0.66}}, "ground_state": {"method": "r²SCAN", "program": "our DFT code", "energy_above_hull_meV_per_atom": 0, "magnetic_order": "none"}, "notes_on_the_results": {"notes": ["Within 1.5 eV of the Fermi level the density of states, per eV and atom and averaged over about 0.1 eV, is highest (1.50) at the upper end of that range. Within 1.5 eV of the Fermi level it is lowest (0.080) at −0.50 eV."]}, "run_times": {"this_property": ["Our DFT code, r²SCAN single point with density of states (16 atoms, 252 k-points, 1,152-point k-mesh for the density of states): 72 s on 16 vCPUs (Intel Xeon)."]}}